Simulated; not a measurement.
{"formula": "PuHBr4", "space_group": "P-1", "property": "band gap", "method": {"name": "HSE06, without phonons or spin–orbit coupling", "program": "dft", "known_error": "We have no test on such magnets, and in our tests on four magnetic dioxides of actinides HSE06 missed the measured gap by 0.3 eV on average."}, "notes": ["The least direct gap is taken within one spin.", "Spin–orbit coupling, which is left out, splits a partly filled f shell, and may change this gap markedly.", "Coordinates of k are in the reciprocal axes of the conventional cell.", "The remaining notes are on the crystal's structure and ground state.", "A partly filled 5f shell has several states in r²SCAN, and a calculation can end in one that is up to 0.1 eV per atom above the lowest, with another gap and another ranking of the magnetic orders. An order of the 5f electrons can distort a crystal far more here than it really does: in our tests it strained a cubic one by 3.5%.", "r²SCAN puts the filled 5f levels of plutonium too high and the empty ones too low, so the real gap may be much wider than r²SCAN's, as it was by 1.5 to 2 eV in our tests of three dioxides.", "r²SCAN+rVV10 can choose the wrong magnetic order, or give one to a crystal that really has none."], "caution": "The crystal's structure or ground state is in some doubt; see the notes after the results.", "values": {"band_gap_eV": 3.01, "gap_type": "indirect", "valence_top_at": "Γ", "conduction_bottom_at": "zone-boundary point k = (0.5, 0, −0.5)", "least_direct_gap_eV": 3.06, "least_direct_gap_at": "Γ", "band_gap_with_spin_orbit_eV": null}, "structure": {"cell": {"a": 6.274, "b": 7.352, "c": 7.966, "alpha": 92.28, "beta": 90.85, "gamma": 95.19}, "sites": [["Pu", "2i", 0.0067, 0.2451, 0.364], ["H", "2i", 0.4844, 0.7387, 0.8777], ["Br", "2i", 0.2464, 0.5946, 0.3787], ["Br", "2i", 0.2507, 0.0942, 0.6263], ["Br", "2i", 0.2714, 0.5971, 0.8832], ["Br", "2i", 0.2767, 0.1038, 0.1166]], "relaxed_in": "r²SCAN+rVV10", "starting_structure": "a calculated one from the Alexandria database"}, "ground_state": {"method": "r²SCAN+rVV10", "program": "dft", "energy_above_hull_meV_per_atom": 57, "band_gap_eV": 0.84, "band_gap_with_spin_orbit_eV": 0.7, "magnetic_order": "ferromagnetic", "kind_of_order_is_decided_in_this_method": false}, "notes_on_the_results": {"notes": ["Both edges belong to the majority spin.", "HSE06 with spin–orbit coupling isn't set up here for magnets. The change that the coupling makes in r²SCAN+rVV10 would leave a gap of 2.87 eV, but what it does to this partly filled shell there needn't hold in HSE06.", "The remaining notes are on the crystal's structure and ground state.", "The crystal's relaxation began in space group C2/c with 12 atoms in the primitive cell, and didn't keep that symmetry.", "The ground state's moments on plutonium are the spins alone, without the orbital moments that spin–orbit coupling brings. The real moments on plutonium, and their order, may be quite different, or they may vanish.", "The magnetic order is undecided, since the lowest states are too close to rank with confidence.", "The gap depends on the order: in r²SCAN+rVV10 and on the same k-points, another state, with opposed spins and no net moment, has a gap that is 0.13 eV wider."]}, "run_times": {"this_property": ["HSE06 single point with band energies, 2 runs (12 atoms, 24 k-points, bands at 8 k-points, spin-polarised): 14 min each on 16 vCPUs (Intel Xeon).", "PBEsol+U single point, 2 runs (12 atoms, 8 k-points, spin-polarised): 16 s to 2.0 min each on 4 vCPUs (Intel Xeon).", "PBEsol+U search for the lowest filling of the orbitals (12 atoms, 8 k-points, spin-polarised, light settings): 2.8 min on 4 vCPUs (Intel Xeon).", "Together these used 7.8 vCPU-hours."]}}